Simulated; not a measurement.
{"formula": "TaW", "space_group": "Cmmm", "property": "plasma frequency and Fermi velocity", "method": {"name": "r²SCAN", "program": "The DFT code and BoltzTraP2 26.3.1", "known_error": "In our tests on 28 metals, its plasma frequencies missed the measured ones by 13% in the median and were mostly too high, most of all in the magnets Fe and FeSn, at 1.7 and 2.6 times the measured."}, "notes": ["BoltzTraP2 interpolated the bands from 903 irreducible k-points. The sums over the Fermi surface are at 300 K, without spin–orbit coupling. The plasma frequency is Drude's, unscreened. All electrons are taken to have one mean free path λ, which isn't calculated. Correlations that make electrons heavier are left out."], "structure": {"cell": {"a": 3.226, "b": 4.607, "c": 4.518}, "sites": [["Ta", "2a", 0, 0, 0], ["W", "2c", 0.5, 0, 0.5]], "relaxed_in": "r²SCAN", "starting_structure": "a calculated one from the Materials Project"}, "values": {"plasma_frequency_eV": 7.77, "rms_fermi_velocity_1e5_m_per_s": 7.15, "resistivity_times_mean_free_path_1e-16_ohm_m2": 6.45, "lowest_plasma_frequency_eV": 7.7, "highest_plasma_frequency_eV": 7.87, "resistivity_times_mean_free_path_along_best_axis_1e-16_ohm_m2": 6.16, "resistivity_times_mean_free_path_along_worst_axis_1e-16_ohm_m2": 6.66}, "ground_state": {"method": "r²SCAN", "program": "dft", "energy_above_hull_meV_per_atom": 46, "magnetic_order": "none"}, "notes_on_the_results": {"notes": ["The plasma frequency is 7.87 eV along b, 7.74 along a and 7.70 along c, with a root mean square of 7.77.", "The resistivity times λ is 6.16 × 10⁻¹⁶ Ω m² along b, 6.55 along a and 6.66 along c, with a harmonic mean of 6.45.", "The remaining notes are on the crystal's structure and ground state.", "The crystal lies 46 meV per atom above another structure of this formula, one from OQMD in space group Imma."]}, "run_times": {"this_property": ["r²SCAN single point with band energies, 3 runs (2 atoms, 1,372 k-points): from 7 s (bands at 339 k-points) to 10 s (bands at 903 k-points) on 4 vCPUs (AMD EPYC), summing to 24 s.", "BoltzTraP2, band interpolation and Boltzmann transport, 2 runs (2 atoms, 4 bands): 7 s (903 irreducible k-points) and 8 s (339 irreducible k-points) on 4 vCPUs (AMD EPYC).", "Together these used 2.6 vCPU-minutes."]}}